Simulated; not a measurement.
{"formula": "Na3SbF6", "space_group": "P2_1/c", "property": "relaxed structure and formation energy", "method": {"name": "r²SCAN", "program": "dft", "known_error": "On oxides and halides in our tests, it missed measured formation enthalpies by 0.07 eV per atom and volumes by 1% on average. Its competing phases and elements may have used any of our builds. Put on one zero, their energies agreed within 0.13 meV per atom in nine of ten, but about one magnetic run in fifty ended in another state."}, "notes": ["A learned potential took the relaxation's first steps, and DFT finished it. No distortion of lower symmetry was looked for, except any that an order of spins or orbitals brings, so the crystal may be unstable against one.", "The values with spin–orbit coupling rest on a further run, with no atom moved. All the others leave it out.", "The hull is built from a list of measured and predicted phases of these elements, in the same method. Most of those were relaxed by a learned potential and then loosely by DFT, which in a few left the potential's cell as it was.", "A label such as Na1 counts that element's sites, in the structure's order.", "The formation energy is relative to bcc Na, rhombohedral Sb and F₂ molecules.", "The gap of a halide in r²SCAN is typically 25 to 35% too narrow, by our tests."], "structure": {"cell": {"a": 5.765, "b": 5.908, "c": 9.992, "beta": 123.22}, "sites": [["Na", "2a", 0, 0, 0], ["Na", "4e", 0.2141, 0.0557, 0.7276], ["Sb", "2d", 0.5, 0, 0.5], ["F", "4e", 0.1279, 0.1762, 0.4502], ["F", "4e", 0.2221, 0.7019, 0.4046], ["F", "4e", 0.4006, 0.0877, 0.2592]], "relaxed_in": "r²SCAN", "before_relaxation": {"source": "a calculated one from the Alexandria database", "space_group": "P2_1/c", "cell": {"a": 5.865, "b": 5.994, "c": 10.273, "beta": 123.58}, "sites": [["Na", "2a", 0, 0, 0], ["Na", "4e", 0.2189, 0.0496, 0.7287], ["Sb", "2d", 0.5, 0, 0.5], ["F", "4e", 0.1321, 0.1758, 0.4517], ["F", "4e", 0.2285, 0.7024, 0.4068], ["F", "4e", 0.3988, 0.0885, 0.2636]]}}, "values": {"formation_energy_eV_per_atom": -2.719, "energy_above_hull_meV_per_atom": 91, "cohesive_energy_eV_per_atom": 3.82, "band_gap_eV": 4.32, "gap_is_direct": false, "least_direct_gap_eV": 4.39, "density_g_per_cm3": 3.56, "volume_Å3_per_atom": 14.23, "magnetic_order": "none", "formation_energy_with_spin_orbit_eV_per_atom": -2.713, "band_gap_with_spin_orbit_eV": 4.24, "least_direct_gap_with_spin_orbit_eV": 4.31, "dimensions_of_bonding": 3, "is_polar": false, "nearest_neighbours_Å": {"Sb–F": 2.18, "Na–F": 2.2}, "neighbours": {"Na1": "6 F (2 at 2.20, 2 at 2.30 and 2 at 2.40 Å) [NaF₆ octahedron, angles 79 to 101°]", "Na2": "7 F (6 at 2.25 to 2.63 and 1 at 2.99 Å) [1 more F at 3.42 Å]", "Sb": "6 F (2 at 2.18 and 4 at 2.21 Å) [SbF₆ octahedron, angles 84 to 96°]", "F1": "1 Sb at 2.18 Å and 4 Na (2 at 2.20 to 2.25, 1 at 2.63 and 1 at 2.99 Å)", "F2": "1 Sb at 2.21 Å and 3 Na (1 at 2.30, 1 at 2.31 and 1 at 2.55 Å)", "F3": "1 Sb at 2.21 Å and 3 Na (2 at 2.31 and 1 at 2.40 Å)"}, "shortest_distances_of_other_pairs_Å": {"Na–Na": 3.24, "Na–Sb": 3.46}, "lowest_mixture_of_other_formulas": [{"formula": "Na2SbF5", "space_group": "P2_12_12_1", "share_of_atoms": 0.8, "formation_energy_eV_per_atom": -2.776, "structure_is_from": "the Materials Project"}, {"formula": "NaF", "space_group": "Fm-3m", "share_of_atoms": 0.2, "formation_energy_eV_per_atom": -2.951, "structure_is_from": "the Materials Project"}], "energy_above_that_mixture_meV_per_atom": 91}, "notes_on_the_results": {"notes": ["Through its 6 F, Na1 shares faces with 2 Na, edges with 2 Na, and corners with 4 Na (Na–F–Na 108 to 117°) and 6 Sb. Through its 7 F, Na2 shares a face with 1 Na, edges with 4 Na and 3 Sb, and corners with 6 Na and 1 Sb. Through its 6 F, Sb shares edges with 6 Na, and corners with 8 Na.", "Learned potentials relaxed some other structures of this formula and put them higher, and DFT didn't calculate them. The nearest are in space groups P-1 and Fm-3m, and are estimated to lie about 125 and 160 meV per atom higher.", "The relaxed crystal is itself among the listed phases, one from Alexandria.", "No moments survive from a start with parallel spins.", "The band gap is indirect, from the zone-boundary point k = (0.5, 0.5, 0) to the zone-boundary point k = (0, 0.5, 0.5). The least direct gap lies at the zone-boundary point k = (0, 0.5, 0.5). Here k is in the reciprocal axes of the conventional cell."]}, "run_times": {"relaxation_and_ground_state": ["The learned potential PET-MAD, first guess at the structure, which DFT may not use (20 atoms): 13 s on 4 vCPUs (AMD EPYC).", "r²SCAN single point, 2 runs (20 atoms): 13 s (24 k-points) and 25 s (36 k-points, spin-polarised) on 4 vCPUs (Intel Xeon).", "r²SCAN single point (20 atoms, 140 k-points): 12 s on 16 vCPUs (Intel Xeon).", "r²SCAN relaxation (20 atoms, 36 k-points, 5 steps): 13 s on 16 vCPUs (Intel Xeon).", "r²SCAN single point with band energies, 2 runs (20 atoms, 36 k-points): 10 s (bands at 39 k-points) and 13 s (bands at 97 k-points) on 16 vCPUs (Intel Xeon).", "r²SCAN+SOC single point with band energies (20 atoms, 24 k-points, bands at 15 k-points): 20 s on 16 vCPUs (Intel Xeon).", "Together these used 22 vCPU-minutes."]}}